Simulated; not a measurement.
{"title": "Selective deposition: binding and first reactions of SnCl₄ [tin tetrachloride] on amorphous HfO₂ with 6.7 OH per nm²", "notation": "A star marks what is bound to the surface.", "series": [{"series": "Selective deposition: SnCl₄ [tin tetrachloride] on each surface", "what_changes": "the surface"}, {"series": "Selective deposition: each precursor on amorphous HfO₂ with 6.7 OH per nm²", "what_changes": "the precursor"}], "method": {"slab": "The slab was cut from a glass that the learned potential PET-MAD-S 1.6 quenched from the melt, and that r²SCAN+rVV10 relaxed to zero stress. Its lower part is held, and carries three split water molecules. That potential placed the water, and annealed the slab, and r²SCAN+rVV10 then chose among several forms. For this record DFT relaxed all but the 49 held atoms of the slab's 105 (Hf₂₈H₁₄O₆₃), in a periodic cell of 11.05 by 10.82 Å at 92° (1.19 nm²) that is 32.5 Å high.", "dft": "Plane-wave PAW DFT, with a cutoff of 540 eV (around which the plane waves fade out), the Γ point alone, Gaussian smearing of 0.01 eV and a dipole correction. Each gas is one molecule in a box, at the same cutoff. Structures were converged on r²SCAN+rVV10's own forces, to 0.03 eV/Å unless a doubt says otherwise, by our optimiser, in which a learned potential only chooses the next point. Each energy is then a single point with a search for lower electronic states, magnetic ones included. The values in HSE06-D3(BJ), optB88-vdW, rev-vdW-DF2 and ωB97M-V are such single points on r²SCAN+rVV10's structures, and not those methods' own minima or saddles.", "search_for_poses": "Poses of the whole molecule were proposed by the learned potential PET-MAD-S 1.6.0 and another learned potential, from 208 starts and by brief heating. DFT relaxed 6 of the lowest. The bound state is the lowest that stayed whole, of those and of the reactions' own starts, and a lower one may exist.", "search_for_reactions": "The sorts of reaction were chosen by rule, from the molecule's groups and the face's sites. Each was searched with the potential PET-MAD (PET-MAD-S 1.6, learned from r²SCAN without spin), with D3(BJ) added, from many docked starts at a few sites of each kind and from the lowest poses, by climbing from half-made bonds and by driving them. A second search with a learned potential proposed further paths. DFT followed the likeliest paths of the likeliest sorts, going by their tops and by how firmly their products are held. A product is its own path's, and a lower one may lie at another site. A saddle has a negative curvature in DFT, and was followed down on both sides. No barrier was searched for between the gas, the bound state and a path's own start. A lower path, or another reaction altogether, may exist.", "warnings": "The optimiser's points go through the program's interface for dynamics, which can warn of a trajectory's energy whenever the search jumps to an unrelated structure. A real change of electronic state at a given structure shows against its single point, and is then listed as a doubt.", "states": "All of these are r²SCAN+rVV10's, unless a key names another method. An atom's number is its place in the cell, and a bonded neighbour is any atom within about 1.3 times the sum of the covalent radii, which at a saddle can be a mere contact. Energies count from the surface before the step, with any arriving gas far away. An imaginary wavenumber is from DFT's curvature along a direction that the optimiser's model gave, so its size is a lower limit. A slab's gap and edges are those of the whole thin slab at its k-points, surface states and underside included, so they aren't the material's own. Where a molecule has no bound empty level, its LUMO is a state of its box. The dipole is the whole cell's, and is positive where its positive end is on top. Lists of vibrations hold the other atoms still, and so can give a smaller imaginary one. Positions are those of the molecule and the atoms that hold it, with the vacuum along +z."}, "known_errors": ["This method's transition states missed our check against measurements: r²SCAN+rVV10 put 18 of 19, mostly of small molecules on silicon and metals, lower against the gas than experiments do, and was off by 0.38 eV on average (76% of their mean size, or 3.7 decades in a rate at 250 °C), and rev-vdW-DF2 by 0.30 eV (59%). A second check judged r²SCAN+rVV10's mean errors by pass marks that we fixed beforehand. Its measurements are mostly of small molecules, and its desorptions mostly of weakly bound ones, near 200 K. The 55 free-energy barriers to desorption from metals were 22% off, mostly too high, which passes, but is no better than guessing one value for all (rev-vdW-DF2 was 30% off, mostly too low, and misses). Without Au and Ag r²SCAN+rVV10's error is 32%, which would miss. The 31 on bare oxides and graphite were 18% off, which passes (rev-vdW-DF2 was 29% off, and misses). The 20 prefactors of desorption were 1.5 decades off, mostly too high, which only just passes, but is no better than guessing one value for all. The 16 free-energy barriers to a first reaction on metals were 26% off, mostly too low, which misses (rev-vdW-DF2 was 26% off, mostly too low, and misses). The 14 free-energy barriers to a layer's decomposition on metals were 51% off, mostly too high, which misses, and is no better than guessing one value for all (rev-vdW-DF2 was 50% off, and misses). The worst was four times too high, in a perfect layer that left its fragments no free site, and 3 more layers gave no value. The 10 chances that a precursor reacts at a collision were 4.2 decades off, too high in 8, which misses, and is no better than guessing one value for all (rev-vdW-DF2 was 4.0 decades off, too high in 8, and misses). About half of those references are our estimates from the dose that saturates a face, whereas the calculation is for its best site. The 12 chances that H₂ or CH₄ reacts at a collision with a metal were 1.6 decades off, too high in 12, which passes (rev-vdW-DF2 was 1.0 decades off, too high in 10, and passes). The 43 full layers' densities were 27% off, which misses. On metals the outcome was right for 42 of 43 molecules that react on heating, and 18 of 27 that leave whole, which misses. Another 5 of its slowest cases hadn't ended. No rate was checked for a precursor of Mo, Ru or Hf, on a native oxide, or for any precursor on a layer.", "In r²SCAN+rVV10, 39 bound states moved by 0.02 eV on average (1% of the binding), and by 0.2 eV at most. The tops of 34 fastest reactions moved by 0.11 eV (11% of the barrier): four were lower by 0.1 to 0.5 eV, and three were higher, the worst by 0.8 and 1.2 eV. Once a slower reaction's top fell by 0.5 eV, which made it the fastest. Both searches share their potentials and their rules for sites, so they can miss the same path.", "Outside the rates, energies are electronic ones, extrapolated to no smearing, with no zero-point, thermal or entropy terms and no spin–orbit coupling. They hold for this slab and coverage, and the slab's size wasn't varied for this case.", "The face is one ideal slab, without steps, defects or impurities other than any that its description names, and it carries one such molecule in each cell.", "These are calculated steps on ideal slabs, and no forecast of whether or where a film grows, even where the methods agree. A rule that we built on such steps called 22 of 50 published cases of selective deposition rightly (44%), where always saying “no selectivity” gets 25."], "doubts": ["This is one patch of 1.2 nm² of one glass, whose sites differ from each other and from other patches'."], "binding": {"value": {"quantity": "adsorption energy, which is negative where it binds. With its sign turned it's the barrier to desorption, if none lies in the way of adsorption", "eV": {"r²SCAN+rVV10": -2.24, "HSE06-D3(BJ)": -2.29, "optB88-vdW": -1.96, "rev-vdW-DF2": -1.75, "ωB97M-V": -2.18}, "agreement": "The slab's 5 methods with dispersion agree on the sign, and span 0.54 eV, or 24% of r²SCAN+rVV10's value."}, "relaxed_poses_above_the_lowest_in_r²SCAN+rVV10_eV": "0.00, 0.00, 0.41, 0.43, 0.46, 0.48. These are the relaxations' own energies, before any search for a lower magnetic state.", "held_by": "2 bonds between its Sn and the face's O, 1 bond between its Cl and the face's Hf and 2 hydrogen bonds between its Cl and the face's H", "shortest_distances_Å": {"its Sn to the face's O": 2.11, "its Cl to the face's Hf": 2.77, "its Cl to the face's H": 2.21}, "its_most_stretched_bond": "Sn–Cl, by 8%", "states": {"the surface alone": {"bonded_neighbours_Å": {"O100": "H101 0.97, Hf71 2.00", "O103": "H104 0.96, Hf55 2.03"}, "bader_charges_e": {"O100": -1.28, "O103": -1.26}, "gap_eV": {"r²SCAN+rVV10": 4.29, "HSE06-D3(BJ)": 5.31}, "band_edges_from_the_vacuum_eV": {"r²SCAN+rVV10": {"highest_filled": -5.69, "lowest_empty": -1.4}, "HSE06-D3(BJ)": {"highest_filled": -6.39, "lowest_empty": -1.07}}, "dipole_e_Å": 0.45}, "the free molecule": {"bonded_neighbours_Å": {"Sn106": "Cl110 2.30, Cl108 2.30, Cl109 2.30, Cl107 2.30"}, "bader_charges_e": {"Sn106": 2.08}, "homo_lumo_gap_eV": {"r²SCAN+rVV10": 4.75, "HSE06-D3(BJ)": 5.72}}, "the bound molecule": {"bonded_neighbours_Å": {"O100": "H101 0.97, Sn106 2.11, Hf71 2.16", "O103": "H104 0.97, Sn106 2.13, Hf55 2.15", "Sn106": "O100 2.11, O103 2.13, Cl110 2.36, Cl107 2.42, Cl108 2.42, Cl109 2.49"}, "bader_charges_e": {"O100": -1.27, "O103": -1.27, "Sn106": 2.31, "sum over the atoms from the gas": -0.17}, "gap_eV": {"r²SCAN+rVV10": 3.53, "HSE06-D3(BJ)": 4.5}, "dipole_e_Å": -0.46}}, "vibrations": {"method": "r²SCAN+rVV10, harmonic, with imaginary wavenumbers written as negative", "moving_atoms": "H2Cl4O2Sn", "zero_point_energy_less_the_reactants_eV": 0.06, "wavenumbers_per_cm": [3759, 3723, 974, 951, 503, 478, 435, 379, 364, 340, 330, 306, 295, 267, 253, 246, 191, 159, 147, 136, 110, 107, 91, 80, 68, 52, 42]}, "positions_Å": "Hf55 4.16 4.70 16.73; Hf71 7.44 6.64 15.41; O100 6.14 7.68 16.79; H101 5.90 8.60 16.63; O103 5.02 5.55 18.50; H104 5.11 5.04 19.31; Sn106 6.24 7.26 18.85; Cl107 7.68 9.19 19.06; Cl108 4.23 8.57 19.15; Cl109 8.07 5.82 17.98; Cl110 6.46 6.46 21.06"}, "reactions": [{"sort": "exchange of its Cl with the face's O–H", "equation": "O–H* + SnCl₄ → O–SnCl₃* + HCl", "reacting_bonds": {"where_the_path's_search_began": "at an OH bonded to one Hf, with that group's own hydrogen", "bonds_to_form": ["H104–Cl107", "Sn106–O103"], "bonds_to_break": ["O103–H104"], "bonds_free_to_break_or_stay": ["Sn106–Cl107"]}, "outcome": "One saddle was found on the path. Another proposed path has a saddle 0.69 eV lower in r²SCAN+rVV10, but was passed over, as its product was poorer or its other stages higher or not found.", "doubts": ["Some of these results are doubtful; see the notes after them."], "values": [{"quantity": "barrier, from the bound molecule to the highest saddle", "eV": {"r²SCAN+rVV10": 1.5, "HSE06-D3(BJ)": 1.55, "optB88-vdW": 1.36, "rev-vdW-DF2": 1.35, "ωB97M-V": 1.55}, "agreement": "The slab's 5 methods with dispersion span 0.20 eV, or 13% of r²SCAN+rVV10's value."}, {"quantity": "energy of the highest saddle, from the reactants apart", "eV": {"r²SCAN+rVV10": -0.74, "HSE06-D3(BJ)": -0.73, "optB88-vdW": -0.6, "rev-vdW-DF2": -0.4, "ωB97M-V": -0.64}, "agreement": "The slab's 5 methods with dispersion agree on the sign, and span 0.34 eV, or 46% of r²SCAN+rVV10's value."}, {"quantity": "reaction energy with all the products on the surface, from the reactants apart", "eV": {"r²SCAN+rVV10": -0.74, "HSE06-D3(BJ)": -0.74, "optB88-vdW": -0.61, "rev-vdW-DF2": -0.41, "ωB97M-V": -0.63}, "agreement": "The slab's 5 methods with dispersion agree on the sign, and span 0.33 eV, or 45% of r²SCAN+rVV10's value."}, {"quantity": "reaction energy with the by-product in the gas, from the reactants apart", "eV": {"r²SCAN+rVV10": -0.59, "HSE06-D3(BJ)": -0.63, "optB88-vdW": -0.43, "rev-vdW-DF2": -0.29, "ωB97M-V": -0.56}, "agreement": "The slab's 5 methods with dispersion agree on the sign, and span 0.34 eV, or 58% of r²SCAN+rVV10's value."}, {"quantity": "desorption energy of the by-product, which includes the surface's relaxation afterwards, with no barrier searched for", "eV": {"r²SCAN+rVV10": 0.15, "HSE06-D3(BJ)": 0.11, "optB88-vdW": 0.18, "rev-vdW-DF2": 0.12, "ωB97M-V": 0.07}, "agreement": "The slab's 5 methods with dispersion agree on the sign, and span 0.11 eV, or 73% of r²SCAN+rVV10's value."}], "states": [{"state": "the path's start", "is": "a minimum", "energy_eV": -2.24, "lengths_Å": {"H104–Cl107": 2.64, "Sn106–O103": 2.13, "O103–H104": 0.97, "Sn106–Cl107": 2.36}, "bonded_neighbours_Å": {"O103": "H104 0.97, Sn106 2.13, Hf55 2.15", "H104": "O103 0.97", "Sn106": "O100 2.11, O103 2.13, Cl107 2.36, Cl110 2.42, Cl108 2.42, Cl109 2.49", "Cl107": "Sn106 2.36"}, "bader_charges_e": {"O103": -1.27, "H104": 0.6, "Sn106": 2.31, "Cl107": -0.58, "sum over the atoms from the gas": -0.17}, "gap_eV": {"r²SCAN+rVV10": 3.53, "HSE06-D3(BJ)": 4.51}, "dipole_e_Å": -0.45, "other_bonds_since_the_reactants": "Hf71–Cl109 and O100–Sn106 formed"}, {"state": "the saddle", "is": "a saddle", "energy_eV": -0.74, "lengths_Å": {"H104–Cl107": 1.29, "Sn106–O103": 1.94, "O103–H104": 3.06, "Sn106–Cl107": 2.94}, "angles_deg": {"O103–H104–Cl107": 86, "Sn106–Cl107–H104": 82, "H104–O103–Sn106": 71, "Cl107–Sn106–O103": 81}, "imaginary_wavenumber_per_cm": 99, "bonded_neighbours_Å": {"O103": "Sn106 1.94, Hf55 1.98", "H104": "Cl107 1.29", "Sn106": "O103 1.94, O100 2.05, Cl108 2.39, Cl110 2.43, Cl109 2.46, Cl107 2.94", "Cl107": "H104 1.29, Sn106 2.94"}, "bader_charges_e": {"O103": -1.25, "H104": 0.34, "Sn106": 2.3, "Cl107": -0.29}, "gap_eV": {"r²SCAN+rVV10": 2.94, "HSE06-D3(BJ)": 3.9}, "dipole_e_Å": 0.26, "other_bonds_since_the_reactants": "Hf71–Cl109 and O100–Sn106 formed"}, {"state": "the path's end", "is": "a minimum", "energy_eV": -0.74, "lengths_Å": {"H104–Cl107": 1.29, "Sn106–O103": 1.94, "O103–H104": 3.3, "Sn106–Cl107": 2.93}, "bonded_neighbours_Å": {"O103": "Sn106 1.94, Hf55 1.98", "H104": "Cl107 1.29", "Sn106": "O103 1.94, O100 2.06, Cl108 2.39, Cl110 2.44, Cl109 2.45, Cl107 2.93", "Cl107": "H104 1.29, Sn106 2.93"}, "bader_charges_e": {"O103": -1.24, "H104": 0.34, "Sn106": 2.3, "Cl107": -0.3}, "gap_eV": {"r²SCAN+rVV10": 2.91, "HSE06-D3(BJ)": 3.88}, "dipole_e_Å": 0.22, "other_bonds_since_the_reactants": "Hf71–Cl109 and O100–Sn106 formed"}, {"state": "the surface after the step", "is": "a minimum", "lengths_Å": {"Sn106–O103": 1.92}, "bonded_neighbours_Å": {"O103": "Sn106 1.92, Hf55 1.98", "Sn106": "O103 1.92, O100 2.06, Cl108 2.31, Cl110 2.44, Cl109 2.46"}, "bader_charges_e": {"O103": -1.26, "Sn106": 2.3}, "gap_eV": {"r²SCAN+rVV10": 3.3, "HSE06-D3(BJ)": 4.3}, "band_edges_from_the_vacuum_eV": {"r²SCAN+rVV10": {"highest_filled": -6.64, "lowest_empty": -3.34}, "HSE06-D3(BJ)": {"highest_filled": -7.33, "lowest_empty": -3.03}}, "dipole_e_Å": -0.14, "other_bonds_since_the_reactants": "Hf71–Cl109 and O100–Sn106 formed"}, {"state": "the leaving gas", "is": "a molecule of HCl", "lengths_Å": {"H104–Cl107": 1.28}, "bonded_neighbours_Å": {"H104": "Cl107 1.28", "Cl107": "H104 1.28"}, "bader_charges_e": {"H104": 0.29, "Cl107": -0.29}, "homo_lumo_gap_eV": {"r²SCAN+rVV10": 7.77, "HSE06-D3(BJ)": 8.29}}], "vibrations_at_its_top": {"method": "r²SCAN+rVV10, harmonic, with imaginary wavenumbers written as negative", "moving_atoms": "H2Cl4O2Sn", "zero_point_energy_less_the_reactants_eV": -0.04, "wavenumbers_per_cm": [3640, 2882, 1007, 733, 549, 497, 442, 402, 390, 322, 316, 292, 263, 245, 171, 163, 146, 119, 108, 101, 91, 87, 73, 49, 43, 35, -119]}, "positions_Å": {"the saddle": "Hf55 4.16 4.85 16.89; Hf71 7.43 6.66 15.38; O100 6.05 7.83 16.64; O103 4.98 5.65 18.50; H104 4.86 6.70 21.37; Sn106 5.99 7.30 18.62; Cl107 6.12 6.45 21.44; Cl108 7.35 9.14 19.33; Cl109 8.03 6.02 18.10; Cl110 4.03 8.52 19.36", "the surface after the step": "Hf55 4.15 4.82 16.87; Hf71 7.49 6.63 15.38; O100 6.68 7.77 17.04; O103 4.93 5.51 18.56; Sn106 6.26 6.87 18.84; Cl108 7.28 7.19 20.90; Cl109 8.09 5.47 17.98; Cl110 4.76 8.78 19.07"}, "notes_on_the_results": {"doubts": ["At the saddle none of the step's own bonds is clearly forming or breaking: each is either well beyond a bond's length or little changed by the unstable mode, in which H104 moves most. So it's either a very loose saddle or that of another motion on the way, such as a group's turning. Values that rest on it are this path's, and a better path may lie lower."]}}, {"sort": "scission of its Sn–Cl bond", "equation": "SnCl₄ → SnCl₃* + Cl*", "reacting_bonds": {"where_the_path's_search_began": "with the molecule's Sn brought to an OH bonded to one Hf, and its Cl to a Hf atom bonded to six O", "bonds_to_form": ["Sn106–O100", "Cl108–Hf73"], "bonds_to_break": ["Sn106–Cl108"]}, "outcome": "One saddle was found on the path.", "values": [{"quantity": "barrier, from the bound molecule to the highest saddle", "eV": {"r²SCAN+rVV10": 0.88, "HSE06-D3(BJ)": 0.9, "optB88-vdW": 0.87, "rev-vdW-DF2": 0.87, "ωB97M-V": 0.89}, "agreement": "The slab's 5 methods with dispersion span 0.03 eV, or 3% of r²SCAN+rVV10's value."}, {"quantity": "energy of the highest saddle, from the reactants apart", "eV": {"r²SCAN+rVV10": -1.36, "HSE06-D3(BJ)": -1.39, "optB88-vdW": -1.09, "rev-vdW-DF2": -0.88, "ωB97M-V": -1.29}, "agreement": "The slab's 5 methods with dispersion agree on the sign, and span 0.51 eV, or 37% of r²SCAN+rVV10's value."}, {"quantity": "reaction energy with all the products on the surface, from the reactants apart", "eV": {"r²SCAN+rVV10": -1.82, "HSE06-D3(BJ)": -1.9, "optB88-vdW": -1.56, "rev-vdW-DF2": -1.36, "ωB97M-V": -1.78}, "agreement": "The slab's 5 methods with dispersion agree on the sign, and span 0.54 eV, or 30% of r²SCAN+rVV10's value."}], "states": [{"state": "the saddle", "is": "a saddle", "energy_eV": -1.36, "lengths_Å": {"Sn106–O100": 2.02, "Cl108–Hf73": 2.76, "Sn106–Cl108": 3.56}, "angles_deg": {"Cl108–Sn106–O100": 67, "Sn106–Cl108–Hf73": 108}, "imaginary_wavenumber_per_cm": 63, "bonded_neighbours_Å": {"Hf73": "O59 2.01, O76 2.08, O63 2.09, O77 2.17, O67 2.27, O66 2.27, Cl108 2.76", "O100": "H101 0.98, Sn106 2.02, Hf71 2.20", "Sn106": "O100 2.02, O103 2.07, Cl107 2.32, Cl110 2.37, Cl109 2.44", "Cl108": "Hf73 2.76"}, "bader_charges_e": {"Hf73": 2.69, "O100": -1.28, "Sn106": 2.29, "Cl108": -0.75, "sum over the atoms from the gas": -0.2}, "gap_eV": {"r²SCAN+rVV10": 2.66, "HSE06-D3(BJ)": 3.64}, "dipole_e_Å": -0.06, "other_bonds_since_the_reactants": "Hf71–Cl109 and O103–Sn106 formed"}, {"state": "the path's end", "is": "a minimum", "energy_eV": -1.82, "lengths_Å": {"Sn106–O100": 2.01, "Cl108–Hf73": 2.58, "Sn106–Cl108": 5.86}, "bonded_neighbours_Å": {"Hf73": "O59 2.04, O63 2.05, O76 2.06, O77 2.20, O66 2.22, O67 2.37, Cl108 2.58", "O100": "H101 0.99, Sn106 2.01, Hf71 2.20", "Sn106": "O100 2.01, O103 2.04, Cl107 2.31, Cl110 2.38, Cl109 2.43", "Cl108": "Hf73 2.58"}, "bader_charges_e": {"Hf73": 2.69, "O100": -1.29, "Sn106": 2.3, "Cl108": -0.76, "sum over the atoms from the gas": -0.21}, "gap_eV": {"r²SCAN+rVV10": 2.73, "HSE06-D3(BJ)": 3.72}, "dipole_e_Å": -0.03, "other_bonds_since_the_reactants": "Hf71–Cl109 and O103–Sn106 formed"}]}], "rates": {"about": "Rates are by transition-state theory, from each named method's energies on r²SCAN+rVV10's structures, with a value for each temperature. The spread is the range of the methods' logarithms. rev-vdW-DF2 and optB88-vdW are close kin, so their agreement shows little. Gases are ideal, with their translation, rigid rotation, symmetry number and spin. Calculated vibrations are r²SCAN+rVV10's harmonic ones, of the whole molecule and of the surface's light atoms that it engages. A small imaginary one counts as real, and any under 50 cm⁻¹ is raised to that. Every site is taken to cover 0.2 nm², to match the calculated one, to ignore its neighbours and to trap each molecule that strikes it while it's empty. Desorption follows from that by detailed balance. “At once” marks a constant over kT/h, about 10¹³ s⁻¹, where this theory fails and no spread is given. A reaction's rate is how fast an unreacted site is converted for good, if that were its only reaction. A product can fall back until its by-product leaves, or until a further step uses it up, which is assumed to take a second. Only the time that a site spends unreacted is counted, so a rate can exceed that step's. The rate includes the wait for a molecule, so it can't exceed the collisions, and methods that all reach that limit may still differ on the barrier. Tunnelling, other conformers and a weakly bound molecule's free gliding are left out, so the spread isn't the whole error. These are single steps on an ideal face, and not rates of growth.", "celsius": [150, 250, 350, 450], "gas_pressure_Pa": 10, "log10_collisions_with_a_site_per_second": [4.2, 4.2, 4.1, 4.1], "the_whole_molecule": {"vibrations": "calculated", "entropy_of_adsorption_J_per_mol_K_at_250_C_and_1_bar": -191, "desorption": {"log10_prefactor_per_second_at_250_C": 17.9, "arrhenius_activation_energy_eV_at_250_C": {"r²SCAN+rVV10": 2.11, "rev-vdW-DF2": 1.63, "optB88-vdW": 1.84, "HSE06-D3(BJ)": 2.16, "ωB97M-V": 2.06}, "log10_rate_constant_per_second": {"r²SCAN+rVV10": [-7.3, -2.5, 0.8, 3.1], "rev-vdW-DF2": [-1.5, 2.2, 4.7, 6.5], "optB88-vdW": [-4.0, 0.2, 3.0, 5.0], "HSE06-D3(BJ)": [-7.9, -2.9, 0.4, 2.8], "ωB97M-V": [-6.7, -1.9, 1.2, 3.5], "spread": [6.4, 5.1, 4.3, 3.7]}}, "log10_share_of_sites_taken_if_it_did_not_react": {"r²SCAN+rVV10": [0.0, 0.0, 0.0, 0.0], "rev-vdW-DF2": [0.0, 0.0, -0.7, -2.4], "optB88-vdW": [0.0, 0.0, 0.0, -1.0], "HSE06-D3(BJ)": [0.0, 0.0, 0.0, 0.0], "ωB97M-V": [0.0, 0.0, 0.0, -0.1], "spread": [0.0, 0.0, 0.7, 2.4]}}, "reactions": [{"equation": "O–H* + SnCl₄ → O–SnCl₃* + HCl", "vibrations": "calculated", "over_its_transition_state_from_the_bound_molecule": {"log10_prefactor_per_second_at_250_C": 13.7, "arrhenius_activation_energy_eV_at_250_C": {"r²SCAN+rVV10": 1.43, "rev-vdW-DF2": 1.28, "optB88-vdW": 1.29, "HSE06-D3(BJ)": 1.48, "ωB97M-V": 1.48}, "log10_rate_constant_per_second": {"r²SCAN+rVV10": [-3.3, 0.0, 2.2, 3.8], "rev-vdW-DF2": [-1.5, 1.4, 3.4, 4.8], "optB88-vdW": [-1.6, 1.3, 3.3, 4.8], "HSE06-D3(BJ)": [-3.9, -0.6, 1.7, 3.4], "ωB97M-V": [-3.8, -0.5, 1.8, 3.5], "spread": [2.4, 2.0, 1.7, 1.4]}}, "log10_reverse_rate_constant_per_second": {"r²SCAN+rVV10": [12.6, 12.6, 12.6, 12.6], "rev-vdW-DF2": [12.5, 12.5, 12.6, 12.6], "optB88-vdW": [12.5, 12.6, 12.6, 12.6], "HSE06-D3(BJ)": [12.6, 12.6, 12.6, 12.6], "ωB97M-V": [12.7, 12.7, 12.7, 12.7], "spread": [0.2, 0.2, 0.1, 0.1]}, "desorption_of_its_by_product": "at once", "log10_chance_that_a_colliding_molecule_reacts_before_it_leaves": {"r²SCAN+rVV10": [0.0, 0.0, 0.0, -0.1], "rev-vdW-DF2": [-0.3, -0.9, -1.4, -1.7], "optB88-vdW": [0.0, 0.0, -0.2, -0.5], "HSE06-D3(BJ)": [0.0, 0.0, 0.0, -0.1], "ωB97M-V": [0.0, 0.0, -0.1, -0.3], "spread": [0.3, 0.9, 1.4, 1.6]}, "log10_rate_per_site_per_second_if_it_were_the_only_reaction": {"r²SCAN+rVV10": [-3.3, 0.0, 2.2, 3.6], "rev-vdW-DF2": [-1.5, 1.4, 2.6, 2.4], "optB88-vdW": [-1.6, 1.3, 3.2, 3.6], "HSE06-D3(BJ)": [-3.9, -0.6, 1.7, 3.3], "ωB97M-V": [-3.8, -0.5, 1.8, 3.3], "spread": [2.4, 2.0, 1.5, 1.2]}}, {"equation": "SnCl₄ → SnCl₃* + Cl*", "note": "By r²SCAN+rVV10 at 150 °C its product mostly falls back, so its rate rests on the assumed further step, and would be higher if that is quicker.", "vibrations": "calculated", "over_its_transition_state_from_the_bound_molecule": {"log10_prefactor_per_second_at_250_C": 12.3, "log10_rate_constant_per_second": {"r²SCAN+rVV10": [1.9, 3.9, 5.2, 6.2], "rev-vdW-DF2": [2.0, 4.0, 5.3, 6.3], "optB88-vdW": [2.1, 4.0, 5.4, 6.3], "HSE06-D3(BJ)": [1.7, 3.7, 5.1, 6.1], "ωB97M-V": [1.8, 3.8, 5.1, 6.1], "spread": [0.4, 0.3, 0.3, 0.2]}}, "log10_rate_per_site_per_second_if_it_were_the_only_reaction": {"r²SCAN+rVV10": [-5.2, -4.2, -3.6, -3.1], "rev-vdW-DF2": [-4.8, -3.9, -4.0, -5.3], "optB88-vdW": [-4.8, -4.0, -3.4, -3.9], "HSE06-D3(BJ)": [-4.7, -3.8, -3.2, -2.8], "ωB97M-V": [-4.9, -4.0, -3.4, -3.0], "spread": [0.5, 0.4, 0.8, 2.5]}}]}, "run_times": ["placing of the adsorbate's starts, by geometry alone: 3 s on 4 vCPUs (Intel Xeon).", "relaxations with a learned potential, and not DFT, 2 runs (110 atoms): 1 to 27 s each on one shared H100.", "anneals by molecular dynamics, and relaxations with a learned potential, and not DFT, 4 runs (108 to 110 atoms): 29 to 58 s each on one shared H100.", "search for poses with the learned potential PET-MAD-S 1.6.0 and D3 (110 atoms): 1,414 s on 16 vCPUs (AMD EPYC).", "r²SCAN+rVV10 relaxation, with the learned potential PET-MAD choosing the steps, 14 runs (105 to 110 atoms): 42 to 294 s each on 16 vCPUs (AMD EPYC, Intel Xeon).", "r²SCAN+rVV10 single point, with a search for lower electronic states, 16 runs (105 to 110 atoms): 84 to 460 s each on 16 vCPUs (AMD EPYC, Intel Xeon).", "r²SCAN+rVV10 relaxation of a molecule in the DFT code, with the learned potential PET-MAD choosing the steps, 3 runs (2 to 5 atoms): 15 to 35 s each on 8 vCPUs (AMD EPYC, Intel Xeon).", "r²SCAN+rVV10 single point of a molecule in the DFT code, with a search for lower electronic states, 3 runs (2 to 5 atoms): 22 to 42 s each on 8 vCPUs (AMD EPYC, Intel Xeon).", "search for the step's paths with the learned potential PET-MAD and D3(BJ), 2 runs (110 atoms): 4,507 to 5,223 s each on 16 vCPUs (AMD EPYC).", "first guesses at the step's saddles with the learned potential PET-MAD and D3(BJ), 2 runs (110 atoms): 565 to 677 s each on 16 vCPUs (AMD EPYC).", "searches for saddles and their ends with a learned potential, and not DFT, 6 runs (110 atoms): 18 to 361 s each on one shared H100.", "turning groups about their bonds, with no energies, 2 runs: 2 to 3 s each on 4 vCPUs (AMD EPYC).", "checks of the proposed structures with the learned potential PET-MAD and D3(BJ), 2 runs (110 atoms): 362 to 521 s each on 8 vCPUs (AMD EPYC).", "r²SCAN+rVV10 search for saddles and their ends in the DFT code, with the learned potential PET-MAD choosing the steps, 3 runs (110 atoms): 894 to 2,177 s each on 32 vCPUs (AMD EPYC, Intel Xeon).", "rev-vdW-DF2 single point of a molecule in the DFT code, with a search for lower electronic states, 3 runs (2 to 5 atoms): 19 to 49 s each on 8 vCPUs (Intel Xeon).", "optB88-vdW single point of a molecule in the DFT code, with a search for lower electronic states, 3 runs (2 to 5 atoms): 17 to 54 s each on 8 vCPUs (Intel Xeon).", "HSE06-D3(BJ) single point of a molecule in the DFT code, with a search for lower electronic states, 3 runs (2 to 5 atoms): 17 to 63 s each on 8 vCPUs (AMD EPYC, Intel Xeon).", "ωB97M-V single point of a molecule in the DFT code, with a search for lower electronic states, 3 runs (2 to 5 atoms): 47 to 151 s each on 8 vCPUs (Intel Xeon).", "rev-vdW-DF2 single point, with a search for lower electronic states, 4 runs (105 to 110 atoms): 45 to 86 s each on 16 vCPUs (AMD EPYC).", "optB88-vdW single point, with a search for lower electronic states, 4 runs (105 to 110 atoms): 52 to 178 s each on 16 vCPUs (AMD EPYC, Intel Xeon).", "HSE06-D3(BJ) single point, with a search for lower electronic states (105 atoms): 22 s on one H200.", "ωB97M-V single point, with a search for lower electronic states (105 atoms): 43 s on one H200.", "rev-vdW-DF2 single points on 3 structures in the DFT code, with a search for lower electronic states (110 atoms): 563 s on 16 vCPUs (Intel Xeon).", "optB88-vdW single points on 3 structures in the DFT code, with a search for lower electronic states (110 atoms): 723 s on 16 vCPUs (Intel Xeon).", "HSE06-D3(BJ) single points on 3 structures in the DFT code, with a search for lower electronic states (110 atoms): 5,941 s on 16 vCPUs (Intel Xeon).", "ωB97M-V single points on 3 structures in the DFT code, with a search for lower electronic states (110 atoms): 10,180 s on 16 vCPUs (Intel Xeon).", "rev-vdW-DF2 single points on 4 structures in the DFT code, with a search for lower electronic states (110 atoms): 573 s on 16 vCPUs (Intel Xeon).", "optB88-vdW single points on 4 structures in the DFT code, with a search for lower electronic states (110 atoms): 271 s on 16 vCPUs (AMD EPYC).", "HSE06-D3(BJ) single points on 4 structures in the DFT code, with a search for lower electronic states (110 atoms): 2,634 s on 16 vCPUs (Intel Xeon).", "ωB97M-V single points on 4 structures in the DFT code, with a search for lower electronic states (110 atoms): 9,421 s on 16 vCPUs (AMD EPYC).", "search for the lowest product with the learned potential PET-MAD and D3(BJ) (110 atoms): 542 s on 16 vCPUs (AMD EPYC).", "r²SCAN+rVV10 search near a path's top in the DFT code, with the learned potential PET-MAD choosing the steps (110 atoms): 160 s on 16 vCPUs (AMD EPYC).", "HSE06-D3(BJ) single point, with a search for lower electronic states, 3 runs (108 to 110 atoms): 574 to 1,574 s each on 16 vCPUs (AMD EPYC, Intel Xeon).", "ωB97M-V single point, with a search for lower electronic states, 3 runs (108 to 110 atoms): 1,457 to 1,834 s each on 16 vCPUs (AMD EPYC).", "r²SCAN+rVV10 force constants by finite differences in the DFT code, 8 runs (105 to 110 atoms): 387 to 2,325 s each on 16 vCPUs (AMD EPYC, Intel Xeon).", "r²SCAN+rVV10 force constants by finite differences in the DFT code, 2 runs (2 to 5 atoms): 69 to 278 s each on 8 vCPUs (Intel Xeon)."]}